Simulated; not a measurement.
{"formula": "URu2Si2", "space_group": "I4/mmm", "property": "orbital make-up of the electronic states", "method": {"name": "r²SCAN, with Löwdin's projections of the states", "program": "our DFT code", "known_error": "In our tests on 61 crystals, our DFT code and VASP agreed within 0.05 eV on a centre and 1 point on a share nine times in ten, but another choice of orbitals often changes a share by 10 to 60% of itself, and typically moves a centre by 0.1 eV, or by 0.3 for an early metal's d and 0.7 for a metal's p."}, "notes": ["Our DFT code projects the states on free atoms' orbitals, made orthogonal by Löwdin's method, and our own script averages over energy, so counts and shares are approximate.", "A shell's centre is the mean energy of the middle 80% of its filled states, over all its element's atoms, and its marks are the means around their 10% and 90% points. Its count includes its share of the bonds, so a formally empty shell has one too.", "Energies are from the Fermi level, and states are counted down to −12 eV, or −17 for U 6d and Si 3p. A shell may have gaps between its marks, so its centre is a mean and needn't be a level. Weight in a distant band can pull a mark far out, and the centre too.", "In reality the 5f states of U are much changed by spin–orbit coupling and by correlation, which are left out, so their figures are only a rough guide.", "Densities of states are of both spins, and are converged to about 5%, except beside narrow peaks and in dips. Those at the Fermi level are averaged over about 0.1 eV, so beside a steep edge they take in its tail.", "The rest of the states lies in shells that aren't named, such as most elements' outer s, or in no orbital, as between the atoms. Most metals' empty p shells aren't projected on, so their neighbours' counts and shares take in part of that weight.", "The d shell of U is wide enough to take in part of the neighbours' states, so its weight in the filled states and at the Fermi level can be too high.", "The remaining notes are on the crystal's structure and ground state.", "A partly filled 5f shell has several states in r²SCAN, and a calculation can end in one that is up to 0.1 eV per atom above the lowest, with another gap and another ranking of the magnetic orders. In our tests, r²SCAN's volumes for metals with moments on uranium ran from 4% too small to 7% too large.", "DFT can miss strong correlation in the 5f bands of uranium, so the real states at the Fermi level may be quite different.", "r²SCAN can give a metal moments that are too large, or that the real one lacks, and can choose the wrong order."], "caution": "The crystal's structure or ground state is in some doubt; see the notes after the results.", "values": {"filled_shells": {"U 6d": {"electrons_per_atom": 2.6, "centre_eV": -3.18, "lower_mark_eV": -8.2, "upper_mark_eV": -0.6}, "U 5f": {"electrons_per_atom": 2.9, "centre_eV": -0.86, "lower_mark_eV": -2.6, "upper_mark_eV": -0.2}, "Ru 4d": {"electrons_per_atom": 7.4, "centre_eV": -2.76, "lower_mark_eV": -5.3, "upper_mark_eV": -1.0}, "Si 3p": {"electrons_per_atom": 2.6, "centre_eV": -3.72, "lower_mark_eV": -6.1, "upper_mark_eV": -1.2}}, "states_at_the_fermi_level_per_eV_per_atom": 0.49, "mean_states_per_eV_per_atom_in_ranges_from_the_fermi_level": {"−1.5 to 0 eV": 0.92, "−0.3 to 0 eV": 0.66, "0 to 0.3 eV": 0.44, "0 to 1.5 eV": 0.87}, "shares_at_the_fermi_level_percent": {"U 5f": 32, "Ru 4d": 31, "U 6d": 16, "Si 3p": 12, "the rest": 8}, "states_at_the_fermi_level_per_eV_per_atom_of_its_element": {"U 6d": 0.4, "U 5f": 0.78, "Ru 4d": 0.38, "Si 3p": 0.15}}, "structure": {"cell": {"a": 4.165, "c": 9.554}, "sites": [["U", "2a", 0, 0, 0], ["Ru", "4d", 0, 0.5, 0.25], ["Si", "4e", 0, 0, 0.3702]], "relaxed_in": "r²SCAN", "starting_structure": "a measured one from the Crystallography Open Database"}, "ground_state": {"method": "r²SCAN", "program": "our DFT code", "energy_above_hull_meV_per_atom": 0, "magnetic_order": "ferromagnetic", "kind_of_order_is_decided_in_this_method": false}, "notes_on_the_results": {"notes": ["Within 1.5 eV of the Fermi level the density of states, per eV and atom and averaged over about 0.1 eV, is highest (1.76) at +1.25 eV. Within 1.5 eV of the Fermi level it is lowest (0.43) at +0.15 eV.", "The remaining notes are on the crystal's structure and ground state.", "The ground state's moments on uranium are the spins alone, without the orbital moments that spin–orbit coupling brings. The real moments on uranium, and their order, may be quite different, and in many such metals they vanish.", "The magnetic order is undecided, since the lowest states are too close to rank with confidence."]}, "run_times": {"this_property": ["Our DFT code, r²SCAN single point with density of states (5 atoms, 9×9×9 k-mesh, 17×17×17 k-mesh for the density of states, spin-polarised): 19 s on 16 vCPUs (AMD EPYC)."]}}